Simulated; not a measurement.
{"step": "TiF4* + AlI3* → AlFI3* + TiF3*", "face": "Al₃Ti(110)", "about": "Part of a network of reactions for the thermal atomic layer deposition of Al3Ti on itself. The slab was cut from the crystal at rev-vdW-DF2's lattice (a = 3.833, c = 8.610 Å), and is 8.1 Å thick, with its lowest 57% of atoms held and Al outermost. In rev-vdW-DF2 it had the lowest surface energy of 23 endings of 9 low-index faces that aren't polar, each in its smallest cell, at chemical potentials midway between those of the film's equilibria with its two neighbouring solids. In rev-vdW-DF2's tests of this slab with Cl, CO and an adatom, a finer k-mesh than the energies' moved an energy of adsorption by up to 0.03 eV (1.9%), a wider cell (where the site was the same) by 0.007 eV (0.5%), and more held layers by 0.07 eV (4.5%), where the percentages are of those energies' mean size.", "method": "Plane-wave PAW DFT in our DFT code. rev-vdW-DF2 made the structures and vibrations, from starts that learned potentials proposed, and r²SCAN+rVV10, optB88-vdW and RPBE are single points on those structures. optB88-vdW is close kin to rev-vdW-DF2, so their agreement shows little, and RPBE has no dispersion, so it binds large fragments too weakly. A star marks what is adsorbed. Each fragment is alone in its cell on a clean face, where a film that grows is crowded and rough. Energies are electronic, with no zero-point energy unless they say so. The slab is Al66Ti18, with its lowest 48 atoms held, in a cell of 1.40 nm² by 25 Å, with a dipole correction. Its k-mesh is 2×2 shifted for structures and 3×3 shifted for energies, which are extrapolated from a Gaussian smearing of 0.2 eV. Each energy had a search for lower electronic states. rev-vdW-DF2's also tested for a magnet, and the other methods have spin only where it found one. Wavenumbers are with the slab held still, so by the reduced mass the stretch of a bond to one of its atoms is too low, by up to about half where that atom is much the lighter. Reactants and products are each at their lowest found, and apart, from runs that aren't among those timed here. For a metal complex that any cycle doses, a whole silane, H2, O2, O3 and N2O, that is only among the forms in which it lands from the gas. Atoms count as bonded within 1.22 times the sum of their covalent radii plus 0.1 Å, and hollows of different stacking aren't told apart.", "search": "The learned potential PET-MAD began 36 scans and 80 guesses with the bonds half made, and refined the lowest. Another learned potential climbed from 32 copies of the lowest tops. DFT tried 2 of the lowest paths, and a lower one may exist. Moves between sites and conformers are taken to be faster than the step. One calculator jumped between all these structures, which is the likely cause of any warning on its trajectory's energy.", "known_errors": ["Against 15 barriers of small molecules on Ru, Rh, Ir and NiAl, derived from measurements (three are those of functionals that match molecular beams, one of them RPBE), the mean absolute error was 0.41 eV (46% of the mean size) in rev-vdW-DF2, 0.50 (55%) in r²SCAN+rVV10, 0.35 (39%) in optB88-vdW and 0.16 (18%) in RPBE. On average rev-vdW-DF2 put the 7 from the gas 0.56 eV (77%) too low, the 5 splittings on the surface 0.29 eV (31%) too low and the 3 recombinations 0.28 eV (22%) too high. In rev-vdW-DF2, 29 differences between them of over 0.2 eV (0.87 on average) were 58% off, and 86% had the right sign. So rev-vdW-DF2 missed our pass mark (0.2 eV and 25%, with differences under 50% off and 85% right in sign). RPBE met it. Trends between faces are barely tested. No measured case had a halogen, a precursor or a large ligand, or was on Mo or a silicide.", "In all 26 whole reactions that were checked against tabulated enthalpies (of metal halides, carbonyls and RuO₄), all four methods put the way from the gaseous precursor to the film too far uphill, by a mean 1.6 to 1.9 eV a molecule (47% to 57% of the mean size). Their spread doesn't show this error, and how it's shared among the steps is unknown.", "A random 162 steps were searched again on PET-MAD alone, about three times as hard and from another seed. In rev-vdW-DF2 its top was over 0.1 eV lower (about 14% of a typical barrier) in 24, and that much higher in 11. Only 10 of the lower ones were converged saddles that lead to the products, and those were at most 0.5 eV lower.", "As a test of the program alone, VASP made r²SCAN+rVV10 single points on the same structures for 1099 steps of smaller fragments without spin. Its barriers differed from our DFT code's by a mean 0.004 eV (0.6% of their mean size), and by at most 0.03."], "outcome": "On the lowest proposed path DFT couldn't converge this step's saddle, so the barrier is only an estimate, which may be too high or too low. The top is no stationary point: DFT relaxed it with its reacting coordinates held where PET-MAD's path was highest, and with springs on any other bond within the adsorbate that was about to part. ", "reaction_energy_eV": {"rev-vdW-DF2": 1.35, "r²SCAN+rVV10": 1.27, "optB88-vdW": 1.19, "RPBE": 1.01, "range": "0.34 eV, 28% of their mean size (0.16 eV without RPBE)", "signs": "agree"}, "in_rev-vdW-DF2": {"apart": {"TiF4*": "Ti to 4 Al and 1 Ti; F to 1 Al (×4)", "AlI3*": "Al to 4 Al and 1 Ti; I to 1 Al (×3)", "AlFI3*": "F to 1 Al; I to 1 Al (×2)", "TiF3*": "Ti to 4 Al and 1 Ti; F to 1 Al (×3)"}, "at_the_top": {"bonds_to_the_slab_Å": {"Ti1–Ti(s)": [2.63], "Ti1–Al(s)": [2.77, 2.83, 2.84, 3.08], "F2–Al(s)": [1.84], "F3–Al(s)": [1.99], "F4–Al(s)": [1.91], "F5–Al(s)": [1.9], "Al6–Al(s)": [2.77, 2.92], "I7–Al(s)": [2.9], "I7–Ti(s)": [3.29], "I9–Al(s)": [2.93]}, "own_bonds_Å": {"Ti1–F2": 1.99, "Ti1–F3": 1.96, "Ti1–F5": 1.97, "F4–Al6": 1.92, "Al6–I7": 3.12, "Al6–I8": 2.55, "Al6–I9": 2.67}, "bader_charge_e": -2.74, "bader_charges_e": {"Ti1": 1.2, "F2": -0.84, "F3": -0.86, "F4": -0.99, "F5": -0.84, "Al6": 1.52, "I7": -0.56, "I8": -0.67, "I9": -0.69}, "work_function_eV": {"clean": 4.3, "with_it": 4.93}, "d_band_centre_of_the_bonded_atoms_when_clean_eV": 1.23, "largest_move_of_a_slab_atom_Å": 0.14, "wavenumbers_cm-1": "84i 15 22 31 39 51 62 66 70 86 112 117 125 136 164 189 214 229 264 280 294 329 346 380 417 441 491", "structure_Å": "Ti1 0.00 0.00 1.36; F2 -1.16 -1.56 1.81; F3 -1.55 1.14 1.70; F4 1.56 2.34 2.00; F5 1.46 -1.23 1.84; Al6 -0.03 3.37 2.34; I7 -3.04 4.14 2.04; I8 -0.38 2.31 4.64; I9 0.79 5.85 2.84; Ti(s) 0.15 0.13 -1.27; Al(s) -1.32 -2.06 0.04; Al(s) 1.54 2.35 0.10; Al(s) 1.59 -1.96 0.09; Al(s) -1.18 2.24 0.09; Ti(s) -2.59 4.50 -1.20; Al(s) -3.98 2.32 -0.03; Al(s) 1.49 6.60 0.09"}}, "notes": ["Past the top further bonds part, to give AlFI2* + TiF3* + I*, so the path doesn't end at the equation's products, and any backward rate follows only from detailed balance."], "doubts": ["Some of these results are doubtful; see the notes after them."], "notes_on_the_results": {"doubts": ["TiF3* has a moment in r²SCAN+rVV10 that differs from rev-vdW-DF2's by over 2 μB, so that energy may include the slab's own magnetism."]}, "run_times": ["a search for a fragment's poses with the learned potential PET-MAD (89 atoms): 712 s on 16 vCPUs (Intel Xeon).", "a search for a step's saddles with the learned potential PET-MAD (93 atoms): 4,159 s on 16 vCPUs (Intel Xeon).", "rev-vdW-DF2 search for a saddle and its ends in our DFT code, with the learned potential PET-MAD choosing the steps (93 atoms): 1,916 s on 16 vCPUs (AMD EPYC).", "rev-vdW-DF2 relaxation of a slab in our DFT code (84 atoms): 22 s on 16 vCPUs (AMD EPYC).", "rev-vdW-DF2 single point on a slab in our DFT code, with a search for lower electronic states, 3 runs (84 to 93 atoms): 16 to 503 s each on 16 vCPUs (AMD EPYC, Intel Xeon).", "r²SCAN+rVV10 single point on a slab in our DFT code, with a search for lower electronic states, 2 runs (84 to 93 atoms): 87 to 219 s each on 16 vCPUs (AMD EPYC, Intel Xeon).", "optB88-vdW single point on a slab in our DFT code, with a search for lower electronic states, 2 runs (84 to 93 atoms): 23 to 66 s each on 16 vCPUs (AMD EPYC).", "RPBE single point on a slab in our DFT code, with a search for lower electronic states, 2 runs (84 to 93 atoms): 21 to 35 s each on 16 vCPUs (AMD EPYC).", "searches for saddles and their ends with a learned potential, and not DFT (93 atoms): 35 s on one shared H100.", "rev-vdW-DF2 force constants of an adsorbate by finite differences in our DFT code, 2 runs (93 atoms): 377 to 713 s each on 16 vCPUs (Intel Xeon)."]}